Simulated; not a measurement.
{"formula": "BaMgGa", "space_group": "Pnma", "property": "electric field gradients and quadrupole couplings", "method": {"name": "r²SCAN", "program": "dft", "known_error": "In our tests on 74 crystals, 83 quadrupole couplings of various elements lay typically 10% from the measured ones, and within 25% four times in five, though small ones can be far off."}, "notes": ["The gradients are for atoms at rest. Vzz is the tensor's principal value of largest size. A coupling is the size of eQVzz/h, for the isotope's tabulated quadrupole moment Q (Stone, IAEA, INDC(NDS)-0833, 2021)."], "caution": "Some of these results are doubtful; see the notes after them.", "values": {"sites": {"Ba": {"Vzz_1e21_V_per_m2": 9.1, "asymmetry": 0.56, "isotope": "137Ba", "quadrupole_coupling_size_MHz": 51.9, "highest_NQR_line_MHz": 27.3}, "Mg": {"Vzz_1e21_V_per_m2": -0.36, "asymmetry": 0.75, "isotope": "25Mg", "quadrupole_coupling_size_MHz": 1.73, "highest_NQR_line_MHz": 0.477}, "Ga": {"Vzz_1e21_V_per_m2": 2.15, "asymmetry": 0.06, "Vzz_axis": "towards a neighbouring Mg", "isotope": "69Ga", "quadrupole_coupling_size_MHz": 8.89, "highest_NQR_line_MHz": 4.45}}}, "structure": {"cell": {"a": 8.501, "b": 5.064, "c": 8.25}, "sites": [["Ba", "4c", 0.0085, 0.25, 0.1778], ["Mg", "4c", 0.151, 0.25, 0.5776], ["Ga", "4c", 0.3106, 0.25, 0.8961]], "relaxed_in": "r²SCAN", "starting_structure": "a calculated one from the Alexandria database"}, "ground_state": {"method": "r²SCAN", "program": "dft", "energy_above_hull_meV_per_atom": 47, "magnetic_order": "none"}, "notes_on_the_results": {"notes": ["At Ga, a coarser mesh of k-points changes the gradient by 9%.", "Among the atoms of Ga, Vzz lies along 2 different directions.", "By Löwdin's projections, Ga's p orbital along the axis of Vzz holds 0.94 electrons, and the two across it 0.96 each on average. These counts move charge from anions to cations, so they compare only between sites with like neighbours, and to about 0.03 electron. In our tests an imbalance of under 0.2 electron followed the gradient poorly.", "At Ba and Mg, a coarser mesh of k-points may change the gradient by up to a quarter, or by 0.04 × 10²¹ V/m² where it is small.", "The remaining notes are on the crystal's structure and ground state.", "The crystal lies 47 meV per atom above another structure of this formula, one from OQMD in space group P4/nmm."]}, "run_times": {"this_property": ["r²SCAN single point with electric field gradients, 2 runs (12 atoms): 5 s (250 k-points) and 18 s (540 k-points) on 16 vCPUs.", "r²SCAN single point (12 atoms, 250 k-points): 50 s on 16 vCPUs (Intel Xeon).", "Together these used 19 vCPU-minutes."]}}